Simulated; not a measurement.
{"formula": "BiNi2Te2", "space_group": "P6_3/mmc", "property": "orbital make-up of the electronic states", "method": {"name": "r²SCAN+rVV10, with Löwdin's projections of the states", "program": "our DFT code", "known_error": "In our tests on 61 crystals, our DFT code and VASP agreed within 0.05 eV on a centre and 1 point on a share nine times in ten, but another choice of orbitals often changes a share by 10 to 60% of itself, and typically moves a centre by 0.1 eV, or by 0.3 for an early metal's d and 0.7 for a metal's p."}, "notes": ["Our DFT code projects the states on free atoms' orbitals, made orthogonal by Löwdin's method, and our own script averages over energy, so counts and shares are approximate.", "A shell's centre is the mean energy of the middle 80% of its filled states, over all its element's atoms, and its marks are the means around their 10% and 90% points. Its count includes its share of the bonds, so a formally empty shell has one too.", "Energies are from the Fermi level, and states are counted down to −12 eV, or −17 for Bi 6s, Bi 6p, Te 5s and Te 5p. A shell may have gaps between its marks, so its centre is a mean and needn't be a level. Weight in a distant band can pull a mark far out, and the centre too.", "Densities of states are of both spins, and are converged to about 5%, except beside narrow peaks and in dips. Those at the Fermi level are averaged over about 0.1 eV, so beside a steep edge they take in its tail.", "The rest of the states lies in shells that aren't named, such as most elements' outer s, or in no orbital, as between the atoms. Most metals' empty p shells aren't projected on, so their neighbours' counts and shares take in part of that weight.", "These states are calculated without spin–orbit coupling, which would split Bi 6p and Te 5p."], "values": {"filled_shells": {"Bi 6s": {"electrons_per_atom": 1.8, "centre_eV": -11.41, "lower_mark_eV": -13.3, "upper_mark_eV": -6.0}, "Bi 6p": {"electrons_per_atom": 3.2, "centre_eV": -3.97, "lower_mark_eV": null, "upper_mark_eV": -1.3}, "Ni 3d": {"electrons_per_atom": 8.9, "centre_eV": -2.05, "lower_mark_eV": -3.5, "upper_mark_eV": -0.9}, "Te 5s": {"electrons_per_atom": 1.9, "centre_eV": -11.54, "lower_mark_eV": -12.8, "upper_mark_eV": -7.5}, "Te 5p": {"electrons_per_atom": 4.2, "centre_eV": -3.3, "lower_mark_eV": -5.6, "upper_mark_eV": -0.7}}, "states_at_the_fermi_level_per_eV_per_atom": 0.54, "mean_states_per_eV_per_atom_in_ranges_from_the_fermi_level": {"−1.5 to 0 eV": 0.91, "−0.3 to 0 eV": 0.56, "0 to 0.3 eV": 0.54, "0 to 1.5 eV": 0.37}, "shares_at_the_fermi_level_percent": {"Ni 3d": 43, "Te 5p": 43, "Bi 6p": 6, "Bi 6s": 2, "Te 5s": 1, "the rest": 4}, "states_at_the_fermi_level_per_eV_per_atom_of_its_element": {"Bi 6s": 0.058, "Bi 6p": 0.17, "Ni 3d": 0.59, "Te 5s": 0.014, "Te 5p": 0.59}}, "structure": {"cell": {"a": 3.965, "c": 15.99}, "sites": [["Bi", "2c", "1/3", "2/3", 0.25], ["Ni", "4e", 0, 0, 0.1617], ["Te", "4f", "1/3", "2/3", 0.5906]], "relaxed_in": "r²SCAN+rVV10", "starting_structure": "a calculated one, made by putting other elements into a structure from the Materials Project or the Crystallography Open Database and relaxing it with the learned potential PET-OMat"}, "ground_state": {"method": "r²SCAN+rVV10", "program": "our DFT code", "energy_above_hull_meV_per_atom": 10, "magnetic_order": "none"}, "notes_on_the_results": {"notes": ["Part of Bi 6p lies far down, among the s bands, which pull its lower mark down to −7.4 eV, so that isn't given as a value.", "Within 1.5 eV of the Fermi level the density of states, per eV and atom and averaged over about 0.1 eV, is highest (1.96) at the lower end of that range. Within 1.5 eV of the Fermi level it is lowest (0.13) at +1.40 eV."]}, "run_times": {"this_property": ["Our DFT code, r²SCAN+rVV10 single point with density of states (10 atoms, 300 k-points, 1,805-point k-mesh for the density of states): 19 s on 16 vCPUs (AMD EPYC)."]}}